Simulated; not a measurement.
{"formula": "Ti2RuPd", "space_group": "P4/mmm", "property": "relaxed structure and formation energy", "method": {"name": "r²SCAN", "program": "dft", "known_error": "On alloys and other crystals with few anions or none in our tests, it missed measured formation enthalpies by 0.05 eV per atom and volumes by 1.5% on average. Its competing phases and elements may have used any of our builds. Put on one zero, their energies agreed within 0.13 meV per atom in nine of ten, but about one magnetic run in fifty ended in another state."}, "notes": ["A learned potential took the relaxation's first steps, and DFT finished it. No distortion of lower symmetry was looked for, except any that an order of spins or orbitals brings, so the crystal may be unstable against one.", "The hull is built from a list of measured and predicted phases of these elements, in the same method. Most of those were relaxed by a learned potential and then loosely by DFT, which in a few left the potential's cell as it was.", "In our tests the cohesive energies of 22 transition metals missed by 0.4 eV per atom on average, and a compound carries its elements' errors in proportion.", "The states at the Fermi level are averaged over about 0.1 eV."], "structure": {"cell": {"a": 3.084, "c": 6.315}, "sites": [["Ti", "2g", 0, 0, 0.2375], ["Ru", "1c", 0.5, 0.5, 0], ["Pd", "1d", 0.5, 0.5, 0.5]], "relaxed_in": "r²SCAN", "before_relaxation": {"source": "a calculated one from the Alexandria database", "space_group": "P4/mmm", "cell": {"a": 3.066, "c": 6.508}, "sites": [["Ti", "2g", 0, 0, 0.2351], ["Ru", "1c", 0.5, 0.5, 0], ["Pd", "1d", 0.5, 0.5, 0.5]]}}, "values": {"formation_energy_eV_per_atom": -0.635, "energy_above_hull_meV_per_atom": 62, "cohesive_energy_eV_per_atom": 5.58, "band_gap_eV": 0.0, "states_at_fermi_level_per_eV_per_atom": 0.98, "unenhanced_sommerfeld_coefficient_mJ_per_K2_per_mol_of_atoms": 2.32, "density_g_per_cm3": 8.38, "volume_Å3_per_atom": 15.01, "magnetic_order": "none", "dimensions_of_bonding": 3, "is_polar": false, "nearest_neighbours_Å": {"Ti–Ru": 2.65, "Ti–Pd": 2.74}, "neighbours": {"Ti": "4 Ru at 2.65 Å, 4 Pd at 2.74 Å and 6 Ti (1 at 3.00, 4 at 3.08 and 1 at 3.31 Å)", "Ru": "8 Ti at 2.65 Å, 4 Ru at 3.08 Å and 2 Pd at 3.16 Å", "Pd": "8 Ti at 2.74 Å, 4 Pd at 3.08 Å and 2 Ru at 3.16 Å"}, "lowest_mixture_of_other_formulas": [{"formula": "TiRu", "space_group": "Pm-3m", "share_of_atoms": 0.5, "formation_energy_eV_per_atom": -0.839, "structure_is_from": "the Materials Project"}, {"formula": "Ti2Pd3", "space_group": "Cmcm", "share_of_atoms": 0.312, "formation_energy_eV_per_atom": -0.616, "structure_is_from": "the Materials Project"}, {"formula": "Ti2Pd", "space_group": "I4/mmm", "share_of_atoms": 0.188, "formation_energy_eV_per_atom": -0.453, "structure_is_from": "the Materials Project"}], "energy_above_that_mixture_meV_per_atom": 62}, "notes_on_the_results": {"notes": ["The formation energy is relative to ω-Ti (lower in r²SCAN than its usual form), hcp Ru and fcc Pd (ferromagnetic in r²SCAN, unlike the real metal; the moments lower that metal by about 10 meV per Pd atom).", "Another structure of this formula, one built by analogy with a form of Ti₂TcPd, in space group Fm-3m, lies 43 meV per atom above the crystal.", "No lower state came from starting with parallel or opposed spins."]}, "run_times": {"relaxation_and_ground_state": ["The learned potential PET-MAD, first guess at the structure, which DFT may not use (4 atoms): 10 s on 4 vCPUs (Intel Xeon).", "r²SCAN single point, 16 runs: from 5 s (4 atoms, 512 k-points, light settings) to 14 s (8 atoms, 256 k-points, spin-polarised, light settings) on 4 vCPUs (AMD EPYC), summing to 2.5 min.", "r²SCAN relaxation (4 atoms, 576 k-points, 5 steps): 10 s on 4 vCPUs (AMD EPYC).", "r²SCAN relaxation (4 atoms, 3,388 k-points, 6 steps): 13 s on 16 vCPUs (AMD EPYC).", "r²SCAN single point with band energies (4 atoms, 810 k-points, bands at 325 k-points): 10 s on 4 vCPUs (AMD EPYC).", "Together these used 16 vCPU-minutes."]}}